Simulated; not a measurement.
{"formula": "Ni2RuRh", "space_group": "I-4m2", "property": "Mössbauer parameters", "of": {"nucleus": "99Ru"}, "method": {"name": "r²SCAN", "program": "dft", "known_error": "In our tests its isomer shifts missed 11 measured ones by 0.06 mm/s on average, of a range of 1.9."}, "notes": ["The parameters are for atoms at rest. Velocities are for the γ ray of 89.4 keV. The coupling is eQVzz, for the excited level's tabulated quadrupole moment Q of +231 mb (Stone, IAEA, INDC(NDS)-0833, 2021).", "The isomer shift is against Ru metal, from the density at the nucleus by a straight line that is fitted to the measured shifts of 11 sites. Four of those are complex ions, which we calculated in salts of our own choice. We haven't compared this nucleus's calculated couplings with measured ones."], "values": {"sites": {"Ru": {"isomer_shift_mm_per_s": -0.03, "quadrupole_coupling_mm_per_s": 0.07, "Vzz_1e21_V_per_m2": 0.92, "asymmetry": 0, "Vzz_axis": "along c"}}}, "structure": {"cell": {"a": 3.594, "c": 7.464}, "sites": [["Ni", "2a", 0, 0, 0], ["Ni", "2c", 0, 0.5, 0.25], ["Ru", "2b", 0, 0, 0.5], ["Rh", "2d", 0, 0.5, 0.75]], "relaxed_in": "r²SCAN", "starting_structure": "a calculated one from the Alexandria database"}, "ground_state": {"method": "r²SCAN", "program": "dft", "energy_above_hull_meV_per_atom": 74, "magnetic_order": "none"}, "notes_on_the_results": {"notes": ["By Löwdin's projections, Ru's d orbitals hold 7.31 electrons, and dxy + dx²−y² − (dxz + dyz)/2 − dz² is +0.11, with z along the axis of Vzz. These counts move charge from anions to cations, so they compare only between sites with like neighbours, and to about 0.03 electron. A positive imbalance makes Vzz more positive, but uneven p orbitals, which aren't counted, often outweigh it."]}, "run_times": {"this_property": ["r²SCAN single point with electric field gradients (4 atoms, 21,296 k-points): 61 s on 16 vCPUs (Intel Xeon).", "r²SCAN single point with electric field gradients (4 atoms, 8,192 k-points): 72 s on 4 vCPUs (Intel Xeon).", "r²SCAN single point (4 atoms, 4,500 k-points): 47 s on 4 vCPUs (Intel Xeon).", "Together these used 24 vCPU-minutes."]}}